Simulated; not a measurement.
{"formula": "Zn2P2S6", "space_group": "R-3", "property": "lattice thermal conductivity", "of": {"temperature_K": 600}, "method": {"name": "the phonons' Boltzmann equation with three-phonon, four-phonon and isotope scattering, and wave-like tunnelling between branches, on forces from r²SCAN+rVV10", "program": "The DFT code, phono3py 4.13 and FourPhonon 1.3, with our own scripts for the force constants", "known_error": "In our tests near 300 K, some in PBEsol, crystals that were too anharmonic for this method or had imaginary modes came out at 0.3 to 4 times the measured value."}, "notes": ["The crystal is taken as perfectly ordered, and any mixing of its elements on one kind of site, as in a solid solution, would usually lower the conductivity, and greatly if their masses differ widely.", "Wavevectors q are in the reciprocal axes of the conventional cell.", "The remaining notes are on the crystal's structure and ground state.", "The gap in r²SCAN+rVV10 is typically 20 to 30% too narrow, by our tests."], "caution": "Some of these results are doubtful; see the notes after them.", "values": {"conductivity_W_per_m_K": null}, "structure": {"cell": {"a": 5.946, "c": 19.301}, "sites": [["Zn", "6c", 0, 0, 0.167], ["P", "6c", 0, 0, 0.4431], ["S", "18f", 0.0009, 0.3315, 0.5827]], "relaxed_in": "r²SCAN+rVV10", "starting_structure": "a calculated one from the Open Quantum Materials Database"}, "ground_state": {"method": "r²SCAN+rVV10", "program": "dft", "energy_above_hull_meV_per_atom": 0, "magnetic_order": "none"}, "notes_on_the_results": {"notes": ["The conductivity isn't settled, since at 600 K the calculated widths of its phonons are on average 14.7% of their frequencies, and we trust this perturbation theory only up to 8%. The fitted force constants give no imaginary phonon.", "Much of the heat would pass by tunnelling between modes, which this method overestimates in a crystal of weakly bound layers, chains or molecules. The solution itself came to 0.83 W/(m K), as a mean over directions. That and the figures below may be far off, and count as no values. In our tests, crystals that were too anharmonic mostly came out at 0.4 to 0.9 times their measured conductivities, but CuI at 4 times. The force constants were fitted to the forces in 142 randomly displaced supercells, with Born charges found by perturbation theory with r²SCAN.", "By direction, the solution came to 0.94 W/(m K) in the plane of a and b, and 0.63 along c. The lowest isn't settled, since much of it is tunnelling between modes, which this method overestimates across weakly bound layers or chains.", "The heat capacity is 2.01 MJ/(m³ K). In displacements as large as classical thermal motion's, the cubic forces are 22% of the harmonic ones. The strongest bonds set that figure, which says little of a loosely held atom. Over all the modes, most of which carry little heat, the phonons' widths are on average 14.7% of their frequencies. Four-phonon collisions make 20% of the scattering of those that carry the heat.", "Half of the heat is carried by phonons below 38 cm⁻¹, and nine tenths below 133, in a spectrum that reaches 600 and whose widest gap runs from 452 to 560. Half is carried by free paths of over 14 nm, in modes that hold 0.32% of the heat capacity. Half is carried by phonons that are faster than 2.8 km/s, and half by those that live longer than 4.2 ps. These medians follow whichever modes still carry the heat, so more scattering can raise them.", "By frequency, in steps of 50 cm⁻¹ from zero, the shares of the heat are 73, 13, 5, 2, 1 and 1%, with 4% above 300. By branch, counted from the lowest at each wavevector, the first 6 carry 27, 21, 30, 7, 1 and 2%, and the other 24 together 12%.", "These are the 8 modes with the largest shares of the heat on this mesh of 1,089 wavevectors, each with its number of equivalent wavevectors, its frequency, speed and lifetime, and their joint share: branch 3 at q = (0, 0, 1/3), ×2, 19 cm⁻¹, 3.2 km/s, 70 ps, 9.6%; branch 3 at q = (1/11, 0, 0), ×6, 37 cm⁻¹, 6.0 km/s, 4.2 ps, 5.5%; branch 3 at q = (1/11, 0, 1/3), ×6, 38 cm⁻¹, 5.8 km/s, 4.3 ps, 4.6%; branch 3 at q = (0, 1/11, 1/3), ×6, 38 cm⁻¹, 5.8 km/s, 4.3 ps, 4.5%; branch 1 at q = (1/11, 0, 1/3), ×6, 21 cm⁻¹, 2.7 km/s, 18 ps, 4.3%; branch 1 at q = (0, 1/11, 1/3), ×6, 20 cm⁻¹, 2.7 km/s, 16 ps, 3.7%; branch 2 at q = (1/11, 0, 0), ×6, 21 cm⁻¹, 3.5 km/s, 5.2 ps, 2.3%; branch 3 at q = (1/11, 0, 2/3), ×6, 41 cm⁻¹, 4.3 km/s, 4.2 ps, 2.0%. The modes nearest Γ also stand for the longer waves that the mesh misses, so their shares, and those of the lowest frequencies, depend on the mesh. The four-phonon rates are sampled at random, so the lifetime and share of a mode that is scattered mostly that way can be far off.", "It would be 20% higher without four-phonon scattering, the same with one isotope of each element, and 1% higher by relaxation times. Tunnelling between modes gives 34% of it, or 0.28 W/(m K), which is left out of the shares of the heat above. Our own correction for the longest sound waves, which phono3py's mesh samples poorly, gives 11% of the conductivity. In grains of 100 nm, whose walls scatter every phonon, it is 0.72 W/(m K), or 87% as much. That includes 0.28 W/(m K) of tunnelling, which was calculated again with the walls' scattering added to the modes' widths. Of the heat in those grains, tunnelling aside, half is carried below 40 cm⁻¹ and nine tenths below 158, and the lowest three branches carry 73%. Tunnelling isn't calculated again for the mean values without four-phonon scattering and with one isotope of each element, but is held at 0.28 W/(m K).", "By the fitted force constants, the lowest optical mode at Γ is 59 cm⁻¹, moving the atoms mostly along c, with 87% of its kinetic energy on Zn and 13% on S; and the lowest mode of the waves that double the cell, at q = (0, 0, 3/2), is 27 cm⁻¹, moving the atoms mostly perpendicular to c, with 45% of its kinetic energy on S, 40% on Zn and 15% on P. Under 40 cm⁻¹ the fit can be off by tens of cm⁻¹, and can hide a weak instability. A mode can be low because its atoms are heavy, so these shares needn't show which atom is held most loosely.", "At 600 K its phonons are strongly damped. Heat then also shifts their frequencies, which is left out, and can change the value by a third or more.", "A separate calculation of its harmonic spectrum, by frozen waves, found no imaginary mode at its own wavevectors."]}, "run_times": {"this_property": ["Drawing of randomly displaced supercells: 1 s on 4 vCPUs (AMD EPYC).", "r²SCAN+rVV10 single point, 144 runs: from 5 s (30 atoms, 12 k-points) to 34 s (50 atoms, 9 k-points) on 16 vCPUs, summing to 18 min.", "r²SCAN+rVV10 single point, 2 runs (30 atoms, 9 k-points): 10 s each on 4 vCPUs (AMD EPYC).", "r²SCAN DFPT permittivity and Born charges with their ground state (10 atoms, 81 k-points, further k-points of its own for the field's response): 11 s on 16 vCPUs (AMD EPYC).", "phono3py and FourPhonon, phonon Boltzmann transport with three-phonon scattering and randomly sampled four-phonon processes, after a fit of force constants to given forces (10 atoms, 1,089 three-phonon q-points): 3.8 min on 16 vCPUs (AMD EPYC).", "Together these used 6.0 vCPU-hours."]}}